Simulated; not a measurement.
{"material": "Ti8C5", "space_group": "R-3m (166)", "method": "Plane-wave PAW DFT in our DFT code, on a perfect, fully ordered crystal, which may really be disordered, or stable only at another pressure or temperature. The main method, r²SCAN, relaxed it at 0 K within its space group, and searched its primitive cell for a lower electronic or magnetic state. Its Fermi surface is in r²SCAN, PBEsol, LAK (the meta-GGA of Lebeda, Aschebrock and Kümmel) and HSE06, all from that structure and any moments, with no further search. Spin–orbit coupling is left out unless it's named. The interpolated bands were cut into sheets at a row of energies, for a thermal mean at 295 K, and Chambers's formula was summed over the electrons' semiclassical orbits on them, without magnetic breakdown. Except in any section on phonons, the scattering isn't calculated. Every state is assumed to have either the same mean free path λ or the same relaxation time, whose size then cancels from the weak-field Hall coefficient. In r²SCAN, PBEsol, LAK and HSE06 the sheets are the program's coarser ones, since the run with the usual ones failed. The Hall tensors for assumed scattering in r²SCAN, PBEsol, LAK and HSE06, at 295 K, and any bands' parts of them, come instead from further runs, in which our own code summed the weak-field limit of Chambers's formula over the sheets' triangles, with no orbits. Those sheets were cut at the usual accuracy. In PBEsol that sum took a denser row of energies, since its terms change sharply with energy.", "definitions": "The Hall tensor R is that of E = (R B) × J, and is negative for electrons. Its mean is a third of its trace. The Hall density is 1/|eR|, from that mean, and counts the carriers only for a single round pocket. ρλ is the resistivity times an equal path, and its mean is that of the mean conductivity. The Hall mobility is the size of the mean R over the mean resistivity, so in an anisotropic metal it mixes directions. It's left out where the anisotropy is extreme, or puts it above the mobility for every choice of axes. The ballistic conductance is per area of the named plane. x lies along a, y in the plane of a and b, and z at right angles to both.", "tests": "Our tests, as shares of a Hall tensor's largest component (or of 0.5e-10 m³/C, if that is more), for assumed scattering: in the main method, finer meshes and sheets moved about 4,000 metals' tensors at 0 K by a median 0.3%, about one in 100 by over 10%, and the worst by 56%. Our own sum over the triangles stands in for the orbits where the usual sheets failed, where ρλ differs over tenfold between directions, or where the tensors at 0 and 295 K lie very far apart. In PBEsol, VASP with BoltzTraP2 repeated 131 cells of up to 8 atoms within a median 2.5% for equal paths and 5% for equal times, though a tenth were over about 20% off, and the worst 73%. The finer settings moved the mean transverse magnetoresistance at 100 T nm by a median 0.3% of itself and up to 20%, where it's over 0.001%. HSE06's k-mesh is twice as coarse as the others', and neither it nor the phonons' meshes were tested.", "lab_check": "Our Hall coefficients missed their lab check, which was fixed beforehand for equal paths. In 15 nonmagnetic compounds at room temperature, two of them silicides and none an aluminide, the main method's differed from the measured ones by a median 59%, with one sign wrong, and 5 of 14 elements' signs were wrong too. For equal times the compounds' differed by 57%, with no sign wrong. With the phonons' own scattering they differed by 39%, with no sign wrong, in the 14 that gave a value. Most of the measurements are of films or were read off figures, and three doubtful ones were left out. Other studies of three of our worst misses, which we looked for only afterwards, differ from those used by up to tenfold and lie nearer to ours, so these figures may overstate our errors up to twofold.", "series": ["The C–Ti system: Hall coefficients"], "doubts": ["Some of these results are doubtful; see the notes after them."], "with_the_phonons'_scattering": "Its phonons weren't calculated, so its stability is unchecked too.", "Hall_coefficient_at_295_K_for_assumed_scattering_1e-10_m3_C": {"r²SCAN": {"equal_mean_free_paths": {"field along a": 2.91, "field along c": 3.31, "mean": 3.04}, "equal_relaxation_times": {"field along a": 7.35, "field along c": 1.67, "mean": 5.46}}, "PBEsol": {"equal_mean_free_paths": {"field along a": 2.57, "field along c": 0.012, "mean": 1.72}, "equal_relaxation_times": {"field along a": 8.15, "field along c": -1.25, "mean": 5.01}}, "LAK": {"equal_mean_free_paths": {"field along a": 2.59, "field along c": 4.32, "mean": 3.17}, "equal_relaxation_times": {"field along a": 6.91, "field along c": 2.46, "mean": 5.43}}, "HSE06": {"equal_mean_free_paths": {"field along a": 1.54, "field along c": 3.85, "mean": 2.31}, "equal_relaxation_times": {"field along a": 5.59, "field along c": 1.74, "mean": 4.31}}}, "its_mean_for_equal_paths": {"sign": "All 4 methods with a value have it positive, though they share that assumption.", "range_across_methods_1e-10_m3_C": 1.45, "as_percent_of_their_mean_size": 57.0}, "from_that_mean": {"r²SCAN": {"sign": "as of holes", "Hall_density_1e22_per_cm3": 2.05, "Hall_density_per_atom": 0.254, "Hall_mobility_for_each_nm_of_path_cm2_V_s": 0.929}, "PBEsol": {"sign": "as of holes", "Hall_density_1e22_per_cm3": 3.63, "Hall_density_per_atom": 0.448, "Hall_mobility_for_each_nm_of_path_cm2_V_s": 0.482}, "LAK": {"sign": "as of holes", "Hall_density_1e22_per_cm3": 1.97, "Hall_density_per_atom": 0.243, "Hall_mobility_for_each_nm_of_path_cm2_V_s": 1.0}, "HSE06": {"sign": "as of holes", "Hall_density_1e22_per_cm3": 2.7, "Hall_density_per_atom": 0.334, "Hall_mobility_for_each_nm_of_path_cm2_V_s": 0.657}}, "by_band_in_r²SCAN_for_equal_paths": {"about": "The bands near the Fermi level, upwards in energy, but for those with next to no part. Two that a screw axis sticks together on a face of the zone count as one.", "bands": [{"percent_of_the_conductivity": 0.1, "part_of_the_mean_Hall_coefficient_1e-10_m3_C": 0.052}, {"percent_of_the_conductivity": 54.7, "part_of_the_mean_Hall_coefficient_1e-10_m3_C": 17.8}, {"percent_of_the_conductivity": 45.2, "part_of_the_mean_Hall_coefficient_1e-10_m3_C": -14.8}]}, "magnetoresistance": {"about": "The rise of the resistivity in a field, in % and to no finer than 0.001, for equal paths. It depends only on the field times the path. A mean is over fields and currents along x, y and z. These values have no lab check.", "transverse_mean": {"r²SCAN": {"100 T nm": 4.8, "1000 T nm": 100.0}, "PBEsol": {"100 T nm": 5.4, "1000 T nm": 110.0}, "LAK": {"100 T nm": 4.7, "1000 T nm": 100.0}, "HSE06": {"100 T nm": 5.2, "1000 T nm": 110.0}}, "longitudinal_mean": {"r²SCAN": {"100 T nm": 2.4, "1000 T nm": 41.0}, "PBEsol": {"100 T nm": 2.7, "1000 T nm": 45.0}, "LAK": {"100 T nm": 2.3, "1000 T nm": 41.0}, "HSE06": {"100 T nm": 2.6, "1000 T nm": 46.0}}, "in_r²SCAN_at_100_T_nm": {"field along x": {"current along x": 2.5, "current along y": 3.9, "current along z": 4.3}, "field along y": {"current along x": 3.9, "current along y": 2.3, "current along z": 4.2}, "field along z": {"current along x": 6.2, "current along y": 6.2, "current along z": 2.4}}}, "Fermi_surface": {"r²SCAN": {"rho_lambda_1e-16_ohm_m2": {"along a": 31.4, "along c": 35.8, "mean": 32.7}, "mean_speed_1e5_m_s": 2.71, "ballistic_conductance_1e15_S_m2": {"(0001)": 0.214, "(10-10)": 0.235, "(11-20)": 0.228, "(10-11)": 0.236}}, "PBEsol": {"rho_lambda_1e-16_ohm_m2": {"along a": 34.7, "along c": 37.9, "mean": 35.7}, "mean_speed_1e5_m_s": 2.64, "ballistic_conductance_1e15_S_m2": {"(0001)": 0.199, "(10-10)": 0.213, "(11-20)": 0.208, "(10-11)": 0.214}}, "LAK": {"rho_lambda_1e-16_ohm_m2": {"along a": 30.2, "along c": 34.5, "mean": 31.5}, "mean_speed_1e5_m_s": 2.77, "ballistic_conductance_1e15_S_m2": {"(0001)": 0.223, "(10-10)": 0.244, "(11-20)": 0.237, "(10-11)": 0.245}}, "HSE06": {"rho_lambda_1e-16_ohm_m2": {"along a": 33.4, "along c": 39.2, "mean": 35.2}, "mean_speed_1e5_m_s": 3.41, "ballistic_conductance_1e15_S_m2": {"(0001)": 0.196, "(10-10)": 0.219, "(11-20)": 0.214, "(10-11)": 0.219}}}, "at_0_K": {"Hall_coefficient_1e-10_m3_C": {"r²SCAN": {"equal_mean_free_paths": {"field along a": -3.29, "field along c": -7.32, "mean": -4.63}, "equal_relaxation_times": {"field along a": 9.84, "field along c": -7.92, "mean": 3.92}}}, "largest_change_of_a_component_with_finer_meshes_and_sheets_in_r²SCAN": {"equal_mean_free_paths": {"1e-10_m3_C": 0.057, "percent_of_the_largest_component": 0.8}, "equal_relaxation_times": {"1e-10_m3_C": 0.11, "percent_of_the_largest_component": 1.1}}}, "copper_calculated_likewise": {"Hall_coefficient_at_295_K_1e-10_m3_C": {"with_the_phonons'_scattering": {"r²SCAN": -0.399, "PBEsol": -0.389, "RPBE": -0.477}, "equal_mean_free_paths": {"r²SCAN": -0.357, "PBEsol": -0.358, "LAK": -0.35, "HSE06": -0.375}, "equal_relaxation_times": {"r²SCAN": -0.452, "PBEsol": -0.453, "LAK": -0.444, "HSE06": -0.472}}, "transverse_magnetoresistance_at_100_T_nm_percent": {"r²SCAN": 0.027, "PBEsol": 0.027, "LAK": 0.027, "HSE06": 0.028}}, "structure_in_r²SCAN": {"conventional_cell": {"lengths_A": [6.1209, 6.1209, 14.8548], "angles_deg": [90.0, 90.0, 120.0]}, "primitive_vectors_A": [[3.0604, 1.7669, 4.9516], [-3.0604, 1.7669, 4.9516], [0.0, -3.5339, 4.9516]], "fractional_sites": [["Ti", 0.2441, 0.2441, 0.2441], ["Ti", 0.7559, 0.7559, 0.7559], ["Ti", 0.2497, 0.7637, 0.2497], ["Ti", 0.2497, 0.2497, 0.7637], ["Ti", 0.7637, 0.2497, 0.2497], ["Ti", 0.7503, 0.2363, 0.7503], ["Ti", 0.2363, 0.7503, 0.7503], ["Ti", 0.7503, 0.7503, 0.2363], ["C", 0.0, 0.0, 0.0], ["C", 0.5, 0.5, 0.5], ["C", 0.0, 0.0, 0.5], ["C", 0.5, 0.0, 0.0], ["C", 0.0, 0.5, 0.0]]}, "notes_on_the_results": {"doubts": ["In HSE06 the program warned of a possible lower state, with a gap or unpaired spins, though true metals can get that warning too. None was searched for.", "In r²SCAN its bands' parts of the mean Hall coefficient for equal paths nearly cancel, so unequal scattering could change even its sign.", "In r²SCAN, LAK and HSE06 the Hall tensor's terms change sharply with energy, which our row of energies may not resolve, so at 295 K it may be 10% off or more."]}, "run_times": ["r²SCAN relaxation of the crystal, with a search for lower electronic states, in our DFT code (13 atoms): 239 s on 32 vCPUs (AMD EPYC).", "r²SCAN Fermi sheets at 295 K, with their orbits in a magnetic field, in our DFT code, in which at least one calculation stopped for want of memory: 38 s on 16 vCPUs (AMD EPYC 9R45).", "r²SCAN Fermi sheets at 295 K, with their orbits in a magnetic field, in our DFT code (13 atoms): 236 s on 16 vCPUs (AMD EPYC 9755).", "r²SCAN Fermi sheets at 0 K, with their orbits in a magnetic field, in our DFT code, 2 runs (13 atoms): 74 to 77 s each on 16 vCPUs (AMD EPYC 9755, Intel Xeon).", "PBEsol Fermi sheets at 295 K, with their orbits in a magnetic field, in our DFT code, in which at least one calculation stopped for want of memory: 168 s on 16 vCPUs (Intel Xeon).", "PBEsol Fermi sheets at 295 K, with their orbits in a magnetic field, in our DFT code (13 atoms): 83 s on 16 vCPUs (Intel Xeon).", "LAK Fermi sheets at 295 K, with their orbits in a magnetic field, in our DFT code, in which at least one calculation stopped for want of memory: 61 s on 16 vCPUs (AMD EPYC).", "LAK Fermi sheets at 295 K, with their orbits in a magnetic field, in our DFT code (13 atoms): 81 s on 16 vCPUs (Intel Xeon).", "HSE06 Fermi sheets at 295 K, with their orbits in a magnetic field, in our DFT code, in which at least one calculation stopped for want of memory: 125 s on 16 vCPUs (Intel Xeon).", "HSE06 Fermi sheets at 295 K, with their orbits in a magnetic field, in our DFT code (13 atoms): 149 s on 16 vCPUs (Intel Xeon).", "r²SCAN Fermi sheets at 295 K, for the sum over their triangles, in our DFT code (13 atoms): 932 s on 16 vCPUs (Intel Xeon).", "PBEsol Fermi sheets at 295 K, for the sum over their triangles, in our DFT code, 2 runs (13 atoms): 632 to 1,041 s each on 16 vCPUs (AMD EPYC, Intel Xeon).", "LAK Fermi sheets at 295 K, for the sum over their triangles, in our DFT code (13 atoms): 846 s on 16 vCPUs (Intel Xeon).", "HSE06 Fermi sheets at 295 K, for the sum over their triangles, in our DFT code (13 atoms): 2,153 s on 16 vCPUs (Intel Xeon)."]}